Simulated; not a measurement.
{"title": "Sb dissolved in RuAl", "series": ["Guests in RuAl, on the Al site", "Guests in RuAl, on the Ru site", "Sb in intermetallic compounds, on a host atom's site"], "method": "Plane-wave PAW DFT in our DFT code, in a neutral periodic cell of the ideal crystal, of fixed size, at 0 K, with no zero-point energy or spin–orbit coupling. The learned potential PET-MAD-S 1.6 proposed starting structures, and gives none of the values. r²SCAN relaxed them with quicker settings: a 2×2×2 k-mesh, a smearing of 0.2 eV, coarser grids, larger cores for a host's late metals, and plane waves that fade out around 390 eV. r²SCAN's energies are single points at those structures, on a 5×5×5 mesh (interpolated from a coarser one) with that cutoff at 450 eV and a search for lower electronic and magnetic states, and are extrapolated from a smearing of 0.1 eV to none. PBEsol, RPBE and optB86b-vdW gave single points on the coarse mesh, with spin only where r²SCAN has moments and with those structures stretched to each one's own lattice, and take r²SCAN's correction for the mesh.", "definitions": "A solution energy is that of putting one guest atom in the crystal, and is positive where that costs energy. The guest comes from rhombohedral Sb. A removed host atom goes to a reservoir at either of two limits. Each is where the host meets that pure element (hexagonal close-packed Ru; face-centred cubic Al) or, if that comes first, where the other element's vacancies cost nothing. Each method has its own limits, which are named as in r²SCAN. These are outer bounds, which ignore antisites, the host's other compounds and any that the guest would form. A relaxation volume is by how much the defect would swell a free crystal, from the cell's pressure. The strain energy is roughly what that swelling would take off the solution energy, and hasn't been taken off. A route's highest saddle includes the making of any vacancy, and so is its activation energy in equilibrium, along its easiest direction. Routes and sites that aren't listed aren't compared, and may be lower.", "known_errors": "These solution energies haven't been checked against measurements. In compounds, activation energies were on average 51% off the measured ones, and 9 of 10 were too high. That misses our mark for the values. In tests, a final mesh 1.6 times as dense moved 9 solution energies by 0.03 eV on average (0.9% of their size, and 0.06 eV at most). Cells of twice the size moved 15 solution energies by 0.05 eV on average (1.4% of their size, and 0.19 eV at most). VASP in our DFT code's place moved 9 solution energies by 0.01 eV on average (0.3% of their size, and 0.03 eV at most).", "doubts": ["Some of these results are doubtful; see the notes after them."], "host": {"name": "RuAl", "structure": "CsCl type", "space_group": "Pm-3m (221)", "r²SCAN lattice constants, Å": [2.983, 2.983, 2.983], "r²SCAN bulk modulus, GPa": 220, "supercell": "108 sites, at least 12.66 Å from their images", "formation energy, eV per atom": {"r²SCAN": -0.71, "PBEsol": -0.63, "RPBE": -0.63, "optB86b-vdW": -0.63}, "r²SCAN mean Bader charges, e": {"Ru": -2.12, "Al": 2.12}, "r²SCAN chemical potentials, in eV from the pure elements'": {"Ru-rich": {"Ru": 0.0, "Al": -1.42}, "Al-rich": {"Ru": -1.42, "Al": 0.0}}}, "sites": {"on the Ru site": {"solution energy, eV": {"against pure Ru": {"r²SCAN": 1.48, "PBEsol": 1.5, "RPBE": 1.62, "optB86b-vdW": 1.6}, "Ru-rich": {"r²SCAN": 1.48, "PBEsol": 1.5, "RPBE": 1.62, "optB86b-vdW": 1.6}, "Al-rich": {"r²SCAN": 0.06, "PBEsol": 0.24, "RPBE": 0.35, "optB86b-vdW": 0.34}}, "agreement": "r²SCAN, PBEsol, RPBE and optB86b-vdW put its value against pure Ru from 1.48 to 1.62 eV, a spread of 9% of r²SCAN's value.", "in r²SCAN": {"guest's nearest atoms' distances, Å": {"Al": [2.8, 2.8, 2.8, 2.8, 2.8, 2.8, 2.8, 2.8], "Ru": [2.88, 2.88, 2.88, 2.88, 2.88, 2.89]}, "guest's Bader charge, e": -0.72, "guest's Bader volume, Å³": 21.4, "guest's moment, μB": 0.0, "relaxation volume, Å³": 9.0, "those distances in the perfect crystal, Å": {"Al": [2.58, 2.58, 2.58, 2.58, 2.58, 2.58, 2.58, 2.58], "Ru": [2.98, 2.98, 2.98, 2.98, 2.98, 2.98]}, "guest's distance from the site, Å": 0.0, "largest move of a host atom, Å": 0.21, "strain energy of the fixed cell, eV": 0.04, "atoms around the guest (x y z from it, Å)": "Al 1.62 1.62 1.61; Al -1.62 1.62 1.61; Al 1.62 -1.62 1.61; Al -1.62 1.62 -1.61; Al -1.62 -1.62 1.61; Al -1.62 -1.62 -1.61; Al 1.62 -1.62 -1.61; Al 1.62 1.62 -1.61; Ru 0.00 0.00 2.88; Ru 0.00 0.00 -2.88; Ru -2.88 0.00 0.00; Ru 2.88 0.00 0.00; Ru 0.00 2.88 0.00; Ru 0.00 -2.89 0.00"}}, "on the Al site": {"solution energy, eV": {"against pure Al": {"r²SCAN": 1.02, "PBEsol": 0.84, "RPBE": 1.07, "optB86b-vdW": 1.06}, "Ru-rich": {"r²SCAN": -0.41, "PBEsol": -0.41, "RPBE": -0.19, "optB86b-vdW": -0.19}, "Al-rich": {"r²SCAN": 1.02, "PBEsol": 0.84, "RPBE": 1.07, "optB86b-vdW": 1.06}}, "agreement": "r²SCAN, PBEsol, RPBE and optB86b-vdW put its value against pure Al from 0.84 to 1.07 eV, a spread of 23% of r²SCAN's value.", "in r²SCAN": {"guest's nearest atoms' distances, Å": {"Ru": [2.61, 2.61, 2.61, 2.61, 2.61, 2.61, 2.61, 2.61], "Al": [3.04, 3.04, 3.04, 3.04, 3.04, 3.04]}, "guest's Bader charge, e": 0.44, "guest's Bader volume, Å³": 15.0, "guest's moment, μB": 0.0, "relaxation volume, Å³": 6.2, "those distances in the perfect crystal, Å": {"Ru": [2.58, 2.58, 2.58, 2.58, 2.58, 2.58, 2.58, 2.58], "Al": [2.98, 2.98, 2.98, 2.98, 2.98, 2.98]}, "guest's distance from the site, Å": 0.0, "largest move of a host atom, Å": 0.06, "strain energy of the fixed cell, eV": 0.02, "atoms around the guest (x y z from it, Å)": "Ru -1.51 -1.51 1.51; Ru 1.51 1.51 -1.51; Ru 1.51 -1.51 1.51; Ru -1.51 1.51 -1.51; Ru -1.51 -1.51 -1.51; Ru -1.51 1.51 1.51; Ru 1.51 -1.51 -1.51; Ru 1.51 1.51 1.51; Al 0.00 0.00 3.04; Al 0.00 0.00 -3.04; Al 3.04 0.00 0.00; Al -3.04 0.00 0.00; Al 0.00 -3.04 0.00; Al 0.00 3.04 0.00"}}}, "compared": {"Ru-rich": {"lowest of these sites": {"r²SCAN": "Al site", "PBEsol": "Al site", "RPBE": "Al site", "optB86b-vdW": "Al site"}, "each route's highest saddle over the guest on its lowest site, eV": {"by Ru vacancies": {"r²SCAN": 5.84, "PBEsol": 5.95, "RPBE": 5.49, "optB86b-vdW": 5.7}, "by Al vacancies": {"r²SCAN": 5.68, "PBEsol": 5.69, "RPBE": 5.05, "optB86b-vdW": 5.35}}, "lowest of these routes": {"r²SCAN": "by Al vacancies", "PBEsol": "by Al vacancies", "RPBE": "by Al vacancies", "optB86b-vdW": "by Al vacancies"}}, "Al-rich": {"lowest of these sites": {"r²SCAN": "Ru site", "PBEsol": "Ru site", "RPBE": "Ru site", "optB86b-vdW": "Ru site"}, "each route's highest saddle over the guest on its lowest site, or in a pair with a vacancy where that lies lower, eV": {"by Ru vacancies": {"r²SCAN": 2.82, "PBEsol": 2.91, "RPBE": 2.63, "optB86b-vdW": 2.76}, "by Al vacancies": {"r²SCAN": 8.36, "PBEsol": 7.66, "RPBE": 7.27, "optB86b-vdW": 7.44}}, "such a pair's depth under the lowest site, with its vacancy paid for and with no clusters, eV": {"on Ru sites": {"r²SCAN": 0.3, "PBEsol": 0.11, "RPBE": 0.23, "optB86b-vdW": 0.11}}, "lowest of these routes": {"r²SCAN": "by Ru vacancies", "PBEsol": "by Ru vacancies", "RPBE": "by Ru vacancies", "optB86b-vdW": "by Ru vacancies"}}}, "notes_on_the_results": {"doubts": ["In r²SCAN the guest and a vacancy on the Ru sites still attract by 0.27 eV when 5.17 Å apart. If that comes from the cell's size, that site's solution, binding and activation energies are off by up to as much.", "The route by Ru vacancies has doubts, which its own record lists.", "The route by Al vacancies has doubts, which its own record lists."]}, "run_times": ["r²SCAN relaxation of the perfect supercell, in our DFT code (108 atoms): 33 s on 16 vCPUs (AMD EPYC).", "r²SCAN single points at the full cutoff, on the fine mesh with a search for lower electronic states, and on the coarse mesh, in our DFT code (108 atoms): 963 s on 16 vCPUs (AMD EPYC).", "single points in PBEsol, RPBE, optB86b-vdW, in our DFT code (108 atoms): 70 s on 8 vCPUs (AMD EPYC).", "relaxations of a reference crystal or molecule in each functional, in our DFT code, 8 runs (1 to 6 atoms): 5 to 57 s each on 8 vCPUs (AMD EPYC).", "a search for single sites' forms with the learned potential PET-MAD-S 1.6, which only proposes structures, 2 runs (108 atoms): 87 to 93 s each on 4 vCPUs (AMD EPYC).", "r²SCAN relaxations of one site, in our DFT code, 2 runs (108 atoms): 51 to 58 s each on 8 vCPUs (AMD EPYC).", "r²SCAN single points at the full cutoff, on the fine mesh with a search for lower electronic states, and on the coarse mesh, in our DFT code, 2 runs (108 atoms): 44 to 51 s each on one H100.", "single points in PBEsol, RPBE, optB86b-vdW, in our DFT code, 2 runs (108 atoms): 11 to 15 s each on one H100."]}